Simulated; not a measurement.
{"property": "adsorption energy", "adsorbate": "GaEt3", "adsorbate_name": "triethylgallium", "adsorbate_formula": "C6H15Ga", "surface": "TiN(111), with a full layer of NH in the places of the next N", "series": ["Adsorption of compounds of Ga on TiN(111), with a full layer of NH in the places of the next N, changing the ligands", "Adsorption of GaEt3 on NHx-ended nitrides, changing the nitride", "Adsorption of GaEt3 on TiN(111), changing how the surface is ended"], "definition": "The energy of the slab with one adsorbate, less those of the relaxed clean slab and the free adsorbate, so that a negative one means binding. It has no zero-point, thermal or spin–orbit term.", "method": "Plane-wave PAW DFT, with a dipole correction and Gaussian smearing of 0.2 eV, extrapolated to none. r²SCAN+rVV10 relaxed the slabs at a cutoff of 570 eV with a shifted 2×2 mesh, and their energies are single points with a shifted 3×3 mesh. rev-vdW-DF2 and vdW-DF2 each relaxed the lowest structure and its references again, with no search of its own (so a looser form may be lower in it) and with the slab scaled to its own lattice, at 510 eV (570 for vdW-DF2). The free adsorbate is in a box, at Γ with 0.01 eV of smearing, relaxed from a conformer that the learned potential OrbMol chose. The DFT code's cutoffs are the middle of a smooth edge, and its single points have its search for lower electronic states. The slab's runs have no spin.", "slab": "The slab was cut from the bulk crystal, with 7 atomic layers, of which 4 are Ti. The lowest 3 are held at the bulk's places. A held layer of O covers its back. Its cell has 48 Ti, 48 N, 12 H and 12 O, and one adsorbate on one side, which is 1.08 per nm².", "search": "The learned potential PET-MAD with D3 and another learned potential proposed poses from 240 starts and 48 further moves. DFT took a few steps in 10 trials, and went on to relax 4. The search was for the whole molecule, and didn't look for its reactions, whose products may lie much lower. Starts were put in contact, so a barrier may lie between the gas and a structure here.", "known_errors": "This sort of face wasn't checked against measurements. On others r²SCAN+rVV10 mostly bound small adsorbates too strongly, with mean errors of 23% for atoms, radicals and CO on bare metals, 31% for other molecules there and 41% on bare conducting compounds. Against the RPA on its own structures, on Cu, Ru, Mo and TiN, r²SCAN+rVV10 bound molecules more strongly by 0.42 eV on average (44%, in 38 cases), and atoms and radicals by 0.45 eV (12%, in 17). rev-vdW-DF2 did so by 21% and 13%. In 70 random cases, two searches that were at least as thorough as this one differed by over 0.05 eV in five (by up to 1.2 eV, or about 50%), and in a sixth only one of them found a minimum with the molecule whole. So a lower structure is missed in a few per cent or more. In 25 cases, 1.3 to 2 times the area moved the energy by 0.02 eV on average (1%), and 0.19 at most. On ten metallic faces two more held layers moved CO's and O's energies by 0.06 eV on average (2%), and by 0.13 at most.", "notes": ["The full, ordered layer is an idealised ending."], "adsorption_energy_eV": {"r²SCAN+rVV10": -0.85, "rev-vdW-DF2": -0.73, "vdW-DF2": -0.75}, "agreement": "The 3 functionals agree on the sign. They span 0.12 eV, or 14% of r²SCAN+rVV10's value.", "log10_of_the_desorption_rate_per_s": {"about": "Only an estimate, which takes the binding energy for the barrier. Its prefactor of 1e16 per second is assumed, and could be off by two or three powers of ten. Each 0.1 eV of error in the energy is about another, and r²SCAN+rVV10 mostly binds too strongly, so the true rate is probably higher, and may lie outside the range. A reaction may come first.", "150 °C": {"r²SCAN+rVV10": 6, "range_over_the_functionals": [6, 7]}, "300 °C": {"r²SCAN+rVV10": 9, "range_over_the_functionals": [9, 10]}}, "in_r²SCAN+rVV10": {"geometry": {"about": "A bond here is a distance within 0.4 Å of the sum of two covalent radii, or 0.3 Å with H.", "binding": "No atom of it is within bonding distance of the surface, and it has no ordinary hydrogen bond.", "pair_that_comes_nearest_to_a_bond_ang": {"adsorbate Ga to surface H": 2.83}, "height_of_its_lowest_Ga_over_the_outermost_N_ang": 3.21, "largest_move_in_the_slab_but_for_H_ang": {"Ti": 0.01}, "shortest_distance_to_its_periodic_images_ang": 3.81}, "parts_of_the_energy_eV": {"straining_the_slab": 0.01, "straining_the_adsorbate": 0.02, "between_its_periodic_images_without_the_slab": -0.02, "joining_the_two_in_those_shapes": -0.86}, "rVV10's_term_within_the_whole_eV": -0.59, "bader_charges_e": {"net_on_the_adsorbate's_atoms": -0.02}, "dipole_of_the_free_adsorbate_debye": 0.01, "work_function_clean_and_covered_eV": [2.49, 2.64], "other_relaxed_structures": [{"binding": "No atom of it is within bonding distance of the surface, and it has no ordinary hydrogen bond.", "energy_from_the_same_zero_eV": -0.81}, {"binding": "Its Ga is bonded to 1 N of the surface.", "closest_bonds": ["adsorbate Ga (which had bonds to 3 C) to surface N (which had bonds to 1 H and 3 Ti), 2.31 Å"], "energy_from_the_same_zero_eV": -0.7}], "structure": {"about": "In Å, from the slab's nearest atom, with z along the outward normal.", "cell_ang": [[10.347, 0.0, 0.0], [-5.174, 8.961, 0.0], [0.0, 0.0, 31.0]], "adsorbate": ["Ga -0.88 -4.54 2.20", "C -1.30 -1.60 2.27", "C -2.04 -2.94 2.32", "H -1.98 -0.75 2.37", "H -0.55 -1.52 3.06", "H -0.78 -1.48 1.32", "H -2.81 -3.00 1.55", "H -2.58 -3.04 3.27", "C 1.88 -5.64 2.27", "C 1.09 -4.33 2.33", "H 1.72 -6.15 1.31", "H 2.96 -5.48 2.37", "H 1.57 -6.33 3.05", "H 1.27 -3.81 3.28", "H 1.43 -3.63 1.56", "C -3.20 -6.37 2.27", "C -1.67 -6.34 2.33", "H -3.65 -5.76 3.05", "H -3.57 -5.99 1.31", "H -3.61 -7.39 2.38", "H -1.24 -6.99 1.56", "H -1.32 -6.76 3.28"], "nearest_atoms_of_the_slab": ["H 0.00 0.00 0.00", "H -5.25 -6.05 0.00", "H 2.62 -7.57 0.00", "H -2.61 -1.51 0.00", "H -2.67 -4.53 0.00", "H 0.00 -6.10 0.00", "H 0.03 -3.00 0.01", "H 2.61 -4.55 0.00", "H -2.63 -7.56 0.00", "N -5.19 -6.03 -1.01", "N 2.58 -7.52 -1.01", "H 2.58 -1.54 0.01", "N -0.01 -0.04 -1.01", "H -5.20 -3.05 0.01", "H -0.01 -9.04 0.01", "N -0.01 -6.02 -1.01", "N -0.01 -3.04 -1.01", "N -2.60 -4.53 -1.01", "N -2.60 -7.52 -1.01", "N -2.60 -1.54 -1.01", "N 2.58 -4.53 -1.01", "N -5.18 -3.04 -1.01", "N -0.01 -9.01 -1.01", "N 2.58 -1.54 -1.01", "Ti 0.86 -7.52 -2.08", "Ti -4.33 -4.53 -2.08", "Ti 0.86 -1.53 -2.08", "Ti 0.86 -4.53 -2.07"]}}, "as_the_other_functionals_relaxed_it": {"rev-vdW-DF2": {"lattice_longer_by_percent": 0.1, "distance_from_its_Ga_to_H_ang": 2.9}, "vdW-DF2": {"lattice_longer_by_percent": 2.5, "distance_from_its_Ga_to_H_ang": 3.07}}, "orbital_levels_from_the_vacuum_eV": {"about": "An empty level within 1.2 eV of the vacuum is left out.", "r²SCAN+rVV10": {"free_adsorbate": {"highest_filled": -5.84}}}, "runs_below": "They are those on the slab with its adsorbate, and any that ran out of memory. The references' had like inputs, and are left out with their warnings. The first steps were stopped after six on purpose, which the DFT code can call a failure.", "run_times": ["relaxations with a learned potential, and not DFT (142 atoms): 48 s on one shared H100.", "search for poses with the learned potential PET-MAD-S 1.6.0 and D3 (142 atoms): 1,682 s on 16 vCPUs (Intel Xeon).", "r²SCAN+rVV10 first steps from several poses in the DFT code, 3 runs (142 atoms): 744 to 1,414 s each on 8 vCPUs (AMD EPYC).", "r²SCAN+rVV10 relaxation, 2 runs (142 atoms): 113 to 326 s each on 8 vCPUs (AMD EPYC).", "run in the DFT code that needed more memory, 2 runs: 398 to 847 s each on 8 vCPUs (AMD EPYC).", "r²SCAN+rVV10 single point (142 atoms): 623 s on 16 vCPUs (AMD EPYC).", "r²SCAN+rVV10 single point, 3 runs (142 atoms): 671 to 1,110 s each on 8 vCPUs (AMD EPYC, Intel Xeon).", "rev-vdW-DF2 relaxation (142 atoms): 638 s on 8 vCPUs (AMD EPYC).", "rev-vdW-DF2 single point (142 atoms): 130 s on 8 vCPUs (AMD EPYC).", "vdW-DF2 relaxation (142 atoms): 334 s on 8 vCPUs (AMD EPYC).", "vdW-DF2 single point (142 atoms): 153 s on 16 vCPUs (AMD EPYC)."]}